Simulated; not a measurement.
{"material": "amorphous SiO₂/largely crystalline HfO₂ with an oxide layer of 50% Li and 50% U", "family": "dipole layers between amorphous silica and largely crystalline hafnia", "design": {"dopant": "Li", "codopant": "U", "share": 50}, "added_cations_1e14_per_cm2": {"Li": 3.63, "U": 3.63}, "method": "Learned potentials made this structure. NEP89 quenched the two films, and PET-MAD relaxed them, and then, with every mass set to 25 u, melted the middle of the stack at 5000 K, held it at 3200 K for 4.5 ps, cooled it to 1400 K in 9 ps and then to 100 K, and relaxed it. r²SCAN at 500 eV (PAW, Γ point, dipole correction) then relaxed it for up to 12 steps, towards 0.12 eV/Å. Atoms tagged 0 stayed where the potentials put them, and those tagged 2 moved as one body. The undoped stacks' and crystalline oxides' values were calculated beforehand in the DFT code, with the same PAW files. A threshold shift is the vacuum step of a blank, which is the same stack with a layer of HfO₂, less this stack's.", "check_against_measurements": "This method missed its check: for six elements, differences between mean shifts were 0.32 V off, where 0.25 was allowed and predicting no change gives 0.44. That supports a large change's direction, and not its size. The other quantities are unchecked. No measured shift was compared for Li. No measured shift was compared for U.", "limits": "There is no silicon channel, gate metal or fixed charge, and the layer was put at the interface by hand. The potentials have no explicit long-range electrostatics. PET-MAD's energies favour large dipoles more than r²SCAN's do, so it probably exaggerates differences between layers. The slab's free faces can set its gap. The melt's height is fixed by an assumed volume for each oxide, which the added thickness mostly repeats.", "note": "This is one small glass. Its step scatters from glass to glass by 0.6 to 1.2 V, depending on the layer, so only the mean of many is a prediction. A state's shares are as the DFT code divides it among the atoms, and another division would give other shares.", "zero_of_the_shifts": "The blank only adds HfO₂ to HfO₂, which should shift nothing, yet its vacuum step lies 0.26 ± 0.05 V from that of the stack with no layer, for an unknown cause. So the zero of these shifts is unsure by about that much, and those from the blank were mostly more negative than the measured ones.", "threshold_shift_of_all_cells_V": {"mean": -0.603, "standard_error": 0.077, "cells": 122, "mean_from_the_stack_with_no_layer": -0.338}, "r2SCAN": {"vacuum_step_hafnia_less_silica_eV": -0.824, "slab_gap_eV": 1.228, "highest_filled_state_shares": {"Si": 0.0, "O": 0.96, "Hf": 0.04, "Li": 0.0, "U": 0.0}, "lowest_empty_state_shares": {"Si": 0.0, "O": 0.09, "Hf": 0.0, "Li": 0.0, "U": 0.91}, "threshold_shift_V": -0.424, "largest_force_left_eV_per_angstrom": 0.744, "dopants": {"Li": {"effective_coordination_number": 3.02, "oxygen_bond_angstrom": 1.954, "share_of_its_oxygens_on_Si": 0.69, "share_of_its_oxygens_on_Hf": 0.38}, "U": {"effective_coordination_number": 3.48, "oxygen_bond_angstrom": 1.933, "share_of_its_oxygens_on_Si": 0.12, "share_of_its_oxygens_on_Hf": 0.71}}, "Si_O_Si_bridges": 42, "oxygens_on_one_Si": 13, "O_O_bonds": 0}, "structure_from_the_learned_potentials": {"cell_angstrom": [10.5, 10.5, 29.0], "elements": "Si O O O O O O Si O Si O O Si O Si Si O O O O O O O Si O Si Si Si O Si O O Si O Si O O O Si Si O O O O O O Si Si O O O O O O Si Si O O O O O Si Si O O O O Si O Si O Si Hf O O Hf O O Hf Hf Hf O O Hf O O Hf O O O O O O Hf Hf O O Hf O O O O O O O O Hf O O Hf O O Hf Hf O O Hf O O O O O O Hf O Hf O O O Hf O O O Hf Hf Hf Hf O O O O O Hf Hf Li Li O O O U O O O U O O O O U Li O O O Li U O", "tags": "1110101010101110100110010101011000111110100101100001110011010011010000012111122211122211212122121112111211122212212212112221211112122121212122221111111111111111111111", "positions_angstrom": [[4.413, 6.228, 14.758], [3.543, 0.688, 12.015], [0.289, 5.003, 19.05], [4.388, 4.452, 6.165], [9.859, 6.006, 12.738], [7.135, 4.186, 6.098], [1.207, 1.847, 11.716], [8.097, 5.47, 6.474], [7.133, 3.685, 10.186], [2.338, 1.19, 5.91], [6.61, 1.255, 9.907], [5.652, 2.505, 7.542], [5.25, 7.399, 9.772], [6.215, 6.167, 10.274], [8.382, 6.028, 12.01], [0.326, 8.301, 8.534], [7.362, 2.106, 12.375], [5.387, 7.601, 8.143], [7.51, 8.94, 7.076], [4.53, 9.628, 16.297], [2.048, 2.666, 14.544], [2.685, 3.723, 7.877], [7.8, 0.941, 7.667], [0.161, 2.655, 10.689], [9.202, 10.196, 5.521], [7.567, 2.282, 10.758], [0.176, 9.542, 5.852], [0.716, 5.447, 12.089], [9.549, 5.746, 5.773], [2.863, 2.012, 11.492], [7.8, 7.484, 12.226], [5.148, 8.707, 5.881], [6.307, 1.23, 8.314], [0.181, 9.492, 7.466], [2.35, 7.757, 10.652], [3.333, 3.338, 12.327], [9.586, 8.122, 9.492], [1.393, 6.526, 11.12], [7.273, 5.128, 9.406], [5.132, 10.328, 6.137], [8.581, 5.649, 10.438], [1.743, 5.409, 5.937], [5.978, 4.854, 8.379], [0.336, 4.172, 11.184], [0.517, 6.892, 7.744], [3.225, 2.119, 9.91], [2.74, 3.9, 13.771], [0.481, 6.482, 6.17], [0.49, 7.967, 5.384], [2.345, 2.781, 5.452], [3.814, 0.568, 5.592], [3.697, 7.034, 10.125], [1.695, 8.547, 9.406], [8.343, 9.364, 16.726], [2.765, 4.144, 6.307], [6.256, 7.944, 6.812], [9.18, 2.06, 10.604], [5.623, 8.574, 10.804], [8.501, 5.274, 8.049], [9.728, 3.203, 13.97], [6.557, 0.323, 5.474], [7.849, 10.387, 6.405], [7.864, 0.719, 13.166], [2.494, 8.756, 11.928], [1.267, 0.123, 5.28], [0.778, 2.542, 9.225], [5.297, 0.058, 7.763], [2.272, 2.344, 8.623], [1.971, 1.234, 7.493], [5.749, 4.013, 6.988], [7.004, 6.656, 6.194], [3.11, 9.897, 12.909], [10.064, 2.182, 23.285], [2.372, 0.528, 20.032], [6.822, 8.491, 14.87], [2.23, 5.788, 19.25], [6.728, 7.4, 20.043], [3.666, 3.931, 23.712], [2.223, 7.429, 22.19], [4.814, 5.679, 23.278], [6.033, 5.541, 19.515], [3.132, 7.093, 15.346], [4.224, 6.07, 18.668], [10.062, 5.681, 23.293], [6.064, 5.68, 21.693], [6.106, 0.429, 23.659], [9.27, 0.459, 17.592], [2.047, 7.278, 17.701], [8.914, 7.432, 23.72], [3.947, 8.862, 18.972], [8.917, 0.438, 23.72], [1.227, 4.986, 16.423], [8.915, 3.93, 23.715], [4.812, 9.176, 23.283], [5.874, 9.29, 19.574], [0.813, 9.174, 21.708], [2.028, 10.488, 14.025], [6.84, 2.0, 19.313], [3.878, 4.657, 14.641], [0.857, 3.933, 23.658], [9.515, 6.563, 17.15], [4.608, 1.642, 15.56], [1.959, 7.479, 20.159], [3.341, 9.178, 21.896], [5.08, 0.794, 19.407], [5.262, 3.362, 18.912], [1.752, 9.318, 19.245], [8.593, 2.182, 21.896], [0.857, 0.431, 23.658], [7.479, 7.431, 22.186], [2.645, 3.951, 20.026], [3.665, 7.429, 23.71], [10.064, 9.18, 23.295], [7.578, 7.225, 16.418], [8.592, 9.183, 21.909], [3.338, 5.68, 21.894], [6.086, 8.43, 12.814], [0.82, 2.18, 21.702], [8.931, 2.306, 18.685], [2.101, 10.031, 17.209], [0.812, 5.684, 21.706], [3.344, 2.178, 21.901], [6.106, 3.936, 23.658], [3.588, 2.181, 19.521], [3.666, 0.427, 23.714], [6.552, 10.156, 16.029], [0.371, 8.245, 15.225], [7.417, 0.189, 20.053], [8.902, 3.684, 16.535], [7.48, 0.432, 22.192], [10.435, 9.887, 18.726], [8.591, 5.682, 21.905], [6.105, 7.426, 23.654], [0.416, 1.39, 14.202], [7.477, 3.932, 22.186], [4.129, 7.772, 17.219], [4.812, 2.179, 23.29], [9.474, 0.58, 13.158], [6.066, 2.186, 21.708], [7.076, 1.026, 17.495], [0.856, 7.432, 23.668], [6.067, 9.175, 21.701], [2.228, 3.929, 22.185], [2.229, 0.428, 22.187], [8.344, 8.714, 10.761], [9.727, 6.221, 9.152], [7.242, 5.653, 17.914], [2.989, 2.151, 17.646], [5.407, 6.496, 16.049], [3.123, 0.721, 16.15], [10.424, 1.05, 16.046], [6.326, 3.811, 15.301], [1.661, 5.079, 13.371], [7.963, 3.826, 14.505], [4.46, 9.415, 13.592], [7.437, 4.872, 12.662], [7.341, 0.98, 14.68], [6.179, 8.425, 17.68], [0.825, 6.663, 15.884], [5.663, 5.304, 12.02], [7.477, 4.043, 19.984], [8.162, 5.848, 15.075], [7.22, 10.024, 12.366], [4.988, 3.33, 16.689], [9.129, 4.474, 18.246], [5.056, 6.619, 13.336]]}, "structure_after_r2SCAN": {"cell_angstrom": [10.5, 10.5, 29.0], "elements": "Si O O O O O O Si O Si O O Si O Si Si O O O O O O O Si O Si Si Si O Si O O Si O Si O O O Si Si O O O O O O Si Si O O O O O O Si Si O O O O O Si Si O O O O Si O Si O Si Hf O O Hf O O Hf Hf Hf O O Hf O O Hf O O O O O O Hf Hf O O Hf O O O O O O O O Hf O O Hf O O Hf Hf O O Hf O O O O O O Hf O Hf O O O Hf O O O Hf Hf Hf Hf O O O O O Hf Hf Li Li O O O U O O O U O O O O U Li O O O Li U O", "tags": "1110101010101110100110010101011000111110100101100001110011010011010000012111122211122211212122121112111211122212212212112221211112122121212122221111111111111111111111", "positions_angstrom": [[4.645, 5.986, 14.658], [3.586, 0.475, 11.86], [0.247, 4.945, 19.181], [4.388, 4.452, 6.165], [9.921, 5.964, 12.711], [7.135, 4.186, 6.098], [1.244, 1.659, 11.649], [8.097, 5.47, 6.474], [7.188, 3.625, 10.122], [2.338, 1.19, 5.91], [6.596, 1.211, 9.905], [5.652, 2.505, 7.542], [5.245, 7.311, 9.746], [6.29, 6.144, 10.246], [8.449, 5.925, 11.983], [0.326, 8.301, 8.534], [7.422, 2.0, 12.321], [5.387, 7.601, 8.143], [7.51, 8.94, 7.076], [4.916, 9.55, 16.228], [2.041, 2.551, 14.506], [2.685, 3.723, 7.877], [7.8, 0.941, 7.667], [0.182, 2.528, 10.695], [9.202, 10.196, 5.521], [7.605, 2.219, 10.701], [0.176, 9.542, 5.852], [0.749, 5.329, 12.09], [9.549, 5.746, 5.773], [2.896, 1.832, 11.428], [7.826, 7.37, 12.172], [5.148, 8.707, 5.881], [6.307, 1.23, 8.314], [0.181, 9.492, 7.466], [2.365, 7.57, 10.568], [3.363, 3.146, 12.291], [9.609, 8.118, 9.516], [1.42, 6.316, 11.021], [7.32, 5.094, 9.372], [5.132, 10.328, 6.137], [8.648, 5.563, 10.413], [1.743, 5.409, 5.937], [5.978, 4.854, 8.379], [0.308, 3.985, 11.338], [0.517, 6.892, 7.744], [3.255, 2.05, 9.864], [2.788, 3.736, 13.714], [0.481, 6.482, 6.17], [0.49, 7.967, 5.384], [2.345, 2.781, 5.452], [3.814, 0.568, 5.592], [3.705, 6.846, 10.033], [1.727, 8.456, 9.381], [8.69, 9.083, 16.594], [2.765, 4.144, 6.307], [6.256, 7.944, 6.812], [9.204, 1.935, 10.543], [5.509, 8.469, 10.83], [8.501, 5.274, 8.049], [9.774, 3.025, 13.923], [6.557, 0.323, 5.474], [7.849, 10.387, 6.405], [7.949, 0.579, 13.04], [2.509, 8.521, 11.876], [1.267, 0.123, 5.28], [0.793, 2.576, 9.229], [5.297, 0.058, 7.763], [2.272, 2.344, 8.623], [1.971, 1.234, 7.493], [5.749, 4.013, 6.988], [7.004, 6.656, 6.194], [3.128, 9.706, 12.774], [10.65, 1.933, 23.017], [2.825, 0.298, 19.766], [7.038, 8.302, 14.731], [2.5, 5.473, 18.937], [7.13, 7.173, 19.796], [4.252, 3.682, 23.444], [2.81, 7.181, 21.922], [5.401, 5.43, 23.01], [6.411, 5.307, 19.28], [3.426, 6.922, 15.276], [4.529, 5.853, 18.43], [10.648, 5.433, 23.026], [6.65, 5.431, 21.425], [6.692, 0.18, 23.391], [9.58, 0.138, 17.602], [2.346, 7.349, 17.531], [9.501, 7.184, 23.452], [4.376, 8.668, 18.816], [9.504, 0.189, 23.452], [1.691, 4.881, 16.984], [9.502, 3.681, 23.447], [5.399, 8.928, 23.016], [6.318, 9.062, 19.382], [1.4, 8.926, 21.44], [2.039, 10.345, 13.852], [7.238, 1.801, 19.169], [3.938, 4.477, 14.594], [1.443, 3.684, 23.39], [9.914, 6.325, 16.8], [4.636, 1.432, 14.889], [2.453, 7.167, 19.909], [3.928, 8.929, 21.628], [5.54, 0.591, 19.346], [5.669, 3.187, 18.811], [2.156, 9.03, 19.102], [9.18, 1.934, 21.628], [1.444, 0.183, 23.39], [8.066, 7.183, 21.918], [2.982, 3.696, 19.718], [4.252, 7.181, 23.443], [10.651, 8.932, 23.027], [7.886, 7.003, 16.239], [9.179, 8.935, 21.641], [3.924, 5.431, 21.627], [6.12, 8.297, 12.766], [1.407, 1.932, 21.435], [9.444, 2.056, 18.542], [2.452, 9.938, 16.992], [1.398, 5.436, 21.438], [3.931, 1.93, 21.634], [6.693, 3.688, 23.39], [4.001, 1.922, 19.249], [4.253, 0.179, 23.446], [6.922, 9.936, 15.94], [0.768, 7.886, 14.959], [7.976, -0.067, 19.725], [8.812, 3.39, 16.512], [8.066, 0.184, 21.924], [10.832, 9.543, 18.59], [9.178, 5.434, 21.637], [6.692, 7.177, 23.386], [0.463, 1.215, 14.119], [8.063, 3.684, 21.918], [4.504, 7.599, 17.103], [5.399, 1.931, 23.023], [9.552, 0.418, 13.007], [6.653, 1.937, 21.44], [7.427, 0.828, 17.345], [1.442, 7.183, 23.4], [6.653, 8.927, 21.433], [2.814, 3.681, 21.918], [2.816, 0.18, 21.919], [8.478, 8.688, 10.86], [9.744, 6.222, 9.146], [7.662, 5.51, 17.743], [3.632, 1.944, 17.305], [5.695, 6.261, 15.884], [3.405, 0.473, 15.789], [10.566, 0.814, 15.964], [6.327, 3.62, 15.143], [1.733, 4.976, 13.374], [7.981, 3.577, 14.39], [4.424, 9.232, 13.579], [7.52, 4.729, 12.593], [7.506, 0.855, 14.577], [6.537, 8.18, 17.48], [1.267, 6.447, 15.867], [5.767, 5.151, 11.867], [7.966, 3.826, 19.696], [8.295, 5.535, 14.939], [7.241, 9.902, 12.274], [4.988, 3.12, 16.501], [9.534, 4.159, 18.031], [5.183, 6.403, 13.211]]}, "run_times": ["melt and quench of 2 cells with the learned potential PET-MAD, 64 runs (166 atoms): 2,204 to 5,526 s each on 4 vCPUs (AMD EPYC, Intel Xeon).", "r²SCAN relaxation, 127 runs (166 atoms): 460 to 5,782 s each on 16 vCPUs (AMD EPYC, Intel Xeon).", "HSE06 single point, 4 runs (166 atoms): 668 to 1,312 s each on 16 vCPUs (AMD EPYC, Intel Xeon)."]}